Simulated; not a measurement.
{"defect": "a dangling bond on Si, backed by three Si", "passivant": "Cl", "place": "0.8 Å into the Si₀.₇₅Ge₀.₂₅ from interface 2, strained Si₀.₇₅Ge₀.₂₅(001) under SiO₂", "stack": "SiO₂ on strained Si₀.₇₅Ge₀.₂₅(001)", "series": ["one dangling bond's passivants (at H110, a dangling bond on Si, backed by three Si) in a stack of SiO₂ on strained Si₀.₇₅Ge₀.₂₅(001), by the passivant", "Cl on the dangling bonds in a stack of SiO₂ on strained Si₀.₇₅Ge₀.₂₅(001)", "Cl, at the dangling bond that H110 leaves in a stack of SiO₂ on Si(001) (model 3), and in stacks of the same bonding, by the channel's share of Ge"], "model": "The clean cell has 208 atoms and is 10.9 × 10.9 Å in the plane. It repeats 18 Å of Si₀.₇₅Ge₀.₂₅ and 12 Å of amorphous SiO₂, with no vacuum. In the plane the Si₀.₇₅Ge₀.₂₅ has r²SCAN's lattice constant of Si (a = 5.444 Å). The alloy is ordered, but its atoms that bond to the film's anions are all Si, and so are those that bear H. Its band edges are those of a 16-atom cell of another order, which in r²SCAN lay within 0.06 eV (about 10% of the gap) of the mean of six random 64-atom ones. The film is one small, fully bonded network of about 2.2 g/cm³, which stands in for the glass. The channel's atoms with one, two and three bonds to O number 2, 5 and 2 at interface 1, and 2, 5 and 0 at interface 2. The cell has the bonds of a model of SiO₂ on Si(001). That is one of 48 networks that were annealed by switching bonds under a model of springs, with six H atoms on chosen sorts of site. The learned potential PET-MAD relaxed the lowest, and r²SCAN chose among eight for a low energy, a clean gap, a small field in the channel and a usual density. The cell was aged until 47 anneals and pushes with PET-MAD proposed nothing that r²SCAN put 0.01 eV lower. r²SCAN then relaxed its atoms and its period. A real interface has many local structures, and this is only one. The disorder of so small a cell leaves a built-in field of about 0.5 V/nm in the film, in HSE06, which shifts its levels with depth. The alloy's order has two planes of pure Si and two of half Ge in turn, which a trend with depth will follow. The three planes beside interface 2 have no Ge.", "method": "Plane-wave PAW DFT in our DFT code, with waves that fade out about a cutoff of 510 eV and end at 561, the one k-point (¼, ¼, ¼) and 0.01 eV of Gaussian smearing. The meta-GGA r²SCAN and the screened hybrid HSE06 each relaxed all the atoms, at a fixed lattice. The learned potential PET-MAD, which knows no charge, relaxed 12 starts of the bare defect and 40 with the passivant, and proposed their forms. Rough neutral single points, and then the relaxed states' orbitals, suggested which charges could be stable with the Fermi level between about -1.6 and 2.5 eV on HSE06's scale below. No charge past ±4 was tried, nor past ±2 in a cell that differs from the clean one only by an O atom or an added H. r²SCAN relaxed the likeliest forms, and any that were built by rule, with the charge +1, 0 or −1 when bare and 0 with the passivant. In each charge that the passivated one held, it also relaxed any new form among the lowest two that another learned potential found from those forms and 32 or more distortions. For the passivated defect that search had two rounds, whose starts and forms are counted together, repeats included. The second had more and other distortions, and handed up to twice as many forms to r²SCAN. HSE06 relaxed the lowest of them, and further starts. Each charge's lowest state was then solved again with a free spin and a search for lower electronic states. A charge counts only if it stays at the defect, and its periodic images are removed by this study's own solution of Komsa and Pasquarello's model for layered dielectrics. The single points are only of the charges that HSE06 holds. So small a cell can't show a shallow level. A layer's band edges are calculated apart, in the same functional on a k-mesh, and lined up by the potential at its inner atoms. They are the bulk material's, and lack a thin layer's confinement, though a monolayer's are those of the lone sheet. A crystal's have r²SCAN's shift from spin–orbit coupling, which nothing else has, and a glass's lie in the tails of its bands. No energy has vibrations or temperature.", "known_errors": "Against 10 measured activation energies of H₂'s reaction with dangling bonds and of the H's loss, with zero-point terms, HSE06 was 0.35 eV off on average (16% of their size). That missed our marks, but beat predicting no change between like cases. The others' mean misses were: HISS 0.36 eV (17%), r²SCAN 0.39 eV (18%). At the Si and Ge of a channel, its barriers counted from H₂ in the gas were on average 0.33 eV too low (21%), and its energies to free an H atom 0.48 eV too high (18%). Some of the measured barriers count from H₂ dissolved in the oxide, which could move that first error by 0.1 eV (6%) either way. Those are all in Si, SiGe, SiC or SiO₂, and no other material's, passivant's or step's energy was checked. r²SCAN's anharmonic X–H stretches were on average 2.6% from 12 measured ones, some of them on free surfaces. That failed our check, as it did no better between like cases than predicting no change. Against 10 measured levels of dangling bonds at Si and SiC under SiO₂, HSE06 was 0.58 eV off on average (28% of the gap). That failed our check, as it did no better between like cases than predicting no change. On Si its +1/0 levels were on average 0.31 eV too low (28%), and its 0/−1 levels 0.13 eV too high (12%). On SiC those of a C adatom over a second-layer C, which may not be the measured centre, were 2.01 eV too high (62%). Against 46 measured levels of main-group defects in bulk crystals, placed in the middle of such stacks' channels, HSE06 gave a value for 43, and was 0.13 eV off on average (7% of the gap). That missed our marks, but beat predicting no change between like cases. Against 24 measured levels of transition metals placed likewise, HSE06 was 0.18 eV off on average (13% of the gap). That passed our check. Against 9 measured levels in insulators, which are less surely assigned, HSE06 gave a value for 7, and was 0.54 eV off on average (8% of the insulator's calculated gap), mostly too low. That missed our marks, but beat predicting no change between like cases. Against 36 measured valence offsets at insulators, HSE06 was 0.73 eV off on average (36% of their size), mostly too low. That missed our marks, but beat predicting no change between like cases. HSE06's isotropic hyperfine couplings were a median of 22% from 9 measured ones. That missed our marks, but beat predicting no change between like cases. A 4×4 k-mesh moved r²SCAN's formation energies of seven defects by up to 0.03 eV (about 1%) in a stack on Si that is 12 Å wide, and a Si vacancy's by 0.18 eV (about 5%) in one of 11 Å. The search for forms had one round unless the method says two, and it can miss a lower one, above all in a glass. After one round, a harder search put some charge over 0.1 eV lower in r²SCAN in 18 of 70 random defects, by 0.55 eV on average (19% of those formation energies) and up to 1.3. After two, a third round did so in 8 of 50 others, by 0.47 eV on average (23% of those formation energies) and up to 1.0. A state with fewer than two unpaired electrons had our DFT code's light search for lower electronic states, and its standard one lowered none of 180 such states. In 139 defects, VASP's r²SCAN levels on the same structures differed by 0.02 eV on average (0.8% of the first layer's HSE06 gap). In 73 cases drawn at random, a wider search from another seed found a passivated form over 0.1 eV lower in r²SCAN for 21, by up to 3.44 eV (74% of its binding energy). In 69 cases, VASP's r²SCAN binding energy on the same structures differed by 0.03 eV on average (0.5%).", "notes": ["The stack was built round an H atom at this site, so a larger passivant may have less room than one that was there as the insulator grew.", "In each charge the search preferred forms in which the passivant stays as a cap on that atom. One with other bonds can be lower.", "Bare: At a level outside the gap of Si₀.₇₅Ge₀.₂₅, one of the two charges would in time give its carrier to those bands. It stays at the defect here, since this thin cell's gap is wider or its own atoms hold it.", "With the passivant: No other charge was run, as no form had an orbital at the defect that could take one in that range. This cell can't show a shallow level.", "With the passivant: The defect may have further levels in its own layer's wider gap, since a charge whose orbital lies in the bands of Si₀.₇₅Ge₀.₂₅ can't be kept on it here."], "conventions": "Edges, levels and orbitals count from each functional's own valence edge of Si₀.₇₅Ge₀.₂₅, where that layer comes nearest to the bare defect. A built-in field makes that edge vary with depth, which moves any energy that changes the charge. A binding energy is what it takes to remove the passivant, and a reaction energy is negative where passivation gives energy off. An energy at an edge or at mid-gap has the Fermi level there in Si₀.₇₅Ge₀.₂₅, and each defect in its lowest held charge. Atoms keep their numbers in the clean stack, added ones follow those, and z runs across the layers. Each near atom is at its periodic image nearest the defect, so a bond may cross the cell's edge. An IAO charge is an atom's charge in our DFT code's intrinsic atomic orbitals.", "band_edges_eV": {"HSE06": {"Si₀.₇₅Ge₀.₂₅": {"valence": 0.0, "conduction": 0.91}, "amorphous SiO₂": {"valence": -4.39, "conduction": 3.08}}, "HISS": {"Si₀.₇₅Ge₀.₂₅": {"valence": 0.0, "conduction": 1.17}, "amorphous SiO₂": {"valence": -4.91, "conduction": 3.64}}, "TASK": {"Si₀.₇₅Ge₀.₂₅": {"valence": 0.0, "conduction": 0.84}, "amorphous SiO₂": {"valence": -4.13, "conduction": 4.37}}, "r²SCAN": {"Si₀.₇₅Ge₀.₂₅": {"valence": 0.0, "conduction": 0.57}, "amorphous SiO₂": {"valence": -3.77, "conduction": 2.59}}, "G₀W₀ from HSE06, in the bulk crystal, on HSE06's scale, with no like correction to the defect's levels": {"known_error": "G₀W₀'s edges aren't shown to be better than the hybrids'. It has no vertex terms or vibrations, its gap of Si is 1.41 eV, or 26% over the 1.12 measured at room temperature, and a start from r²SCAN made seven crystals' gaps 6 to 15% narrower.", "Si₀.₇₅Ge₀.₂₅": {"valence": -0.55, "conduction": 0.63}}}, "binding_energy_eV": {"against a free Cl atom": {"with both in charge 0": {"HSE06": 3.29, "HISS": 3.35, "r²SCAN": 3.44}, "at the valence edge": {"HSE06": 3.29, "HISS": 3.35, "r²SCAN": 3.44}, "at mid-gap": {"HSE06": 3.29, "HISS": 3.35, "r²SCAN": 3.44}, "at the conduction edge": {"HSE06": 3.05, "HISS": 3.17, "r²SCAN": 3.31}}}, "reaction_energy_at_mid-gap_eV": {"exchanging atoms with Cl₂ molecules": {"HSE06": -1.98, "HISS": -2.14, "r²SCAN": -2.15}, "from HCl, giving off 1/2 H₂": {"HSE06": -1.0, "HISS": -1.12, "r²SCAN": -1.18}}, "effect on the gap of Si₀.₇₅Ge₀.₂₅": {"bare, it has a deep level in the gap; with the passivant, it is neutral across the gap": ["HSE06", "HISS", "r²SCAN"]}, "lowest_held_charges_as_the_Fermi_level_rises_through_that_gap": {"bare": {"HSE06": ["0", "−1"], "HISS": ["0", "−1"], "TASK": ["0", "−1"], "r²SCAN": ["0", "−1"]}, "passivated": {"HSE06": ["0"], "HISS": ["0"], "r²SCAN": ["0"]}}, "charge_transition_levels_eV": {"bare": {"+1/0": {"HSE06": -0.31, "HISS": -0.24, "TASK": -0.58}, "0/−1": {"HSE06": 0.68, "HISS": 1.0, "TASK": 0.53, "r²SCAN": 0.44}}, "passivated": "No deep level was found."}, "agreement_of_the_functionals": {"spread_of_the_binding_energy_at_mid-gap": "0.15 eV, or 5% of HSE06's binding energy", "all_give_the_reaction_with_the_elements_one_sign": true, "all_give_one_effect_on_the_gap": true}, "bare_at_mid-gap_in_HSE06": [{"charge": "0", "net_spin_moment_mu_B": 1, "atoms": [{"atom": "Si7", "bonds_angstrom": {"Si15": 2.346, "Si16": 2.351, "Si8": 2.411}, "bond_angles_degrees": [109.3, 109.7, 110.1], "iao_charge": -0.02, "iao_charge_in_the_clean_stack": 0.1}], "largest_move_of_a_host_atom_angstrom": {"within 5 Å": 0.09, "beyond": 0.06}, "hirshfeld_spins": {"Si7": 0.56}, "hyperfine_couplings_MHz": [{"atom": "Si7", "isotope": "Si-29", "isotropic": -278.1, "principal_values": [-415.8, -210.5, -208.0]}, {"atom": "Si23", "isotope": "Si-29", "isotropic": -43.3, "principal_values": [-47.4, -42.2, -40.4]}, {"atom": "Si24", "isotope": "Si-29", "isotropic": -38.6, "principal_values": [-42.5, -37.6, -35.8]}, {"atom": "Si8", "isotope": "Si-29", "isotropic": -15.1, "principal_values": [-25.7, -10.8, -8.6]}], "localised_orbitals": [{"eV": -0.5, "spin": "up", "filling": 1.0, "share_on_the_near_atoms": 0.47, "largest_shares": {"Si7": 0.24}}, {"eV": 0.91, "spin": "down", "filling": 0.0, "share_on_the_near_atoms": 0.67, "largest_shares": {"Si7": 0.34, "Si8": 0.06}}], "included_correction_for_periodic_images_eV": 0.0}], "passivated_in_HSE06": [{"charge": "0", "net_spin_moment_mu_B": 0, "atoms": [{"atom": "Cl209", "bonds_angstrom": {"Si7": 2.056}, "iao_charge": -0.24}, {"atom": "Si7", "bonds_angstrom": {"Cl209": 2.056, "Si15": 2.354, "Si16": 2.378, "Si8": 2.415}, "bond_angles_degrees": [92.9, 107.3, 110.0, 110.3, 112.0, 123.3], "iao_charge": 0.29, "iao_charge_in_the_clean_stack": 0.1}], "new_bonds_angstrom": {"Si7–Cl209": 2.06}, "largest_move_of_a_host_atom_angstrom": {"within 5 Å": 0.23, "beyond": 0.21}, "included_correction_for_periodic_images_eV": 0.0, "near_atoms_angstrom": {"Si7": [0.17, -0.07, 1.01], "Cl209": [-0.17, 0.07, -1.01], "Si8": [1.88, 1.63, 0.97], "Si15": [-1.78, 0.67, 2.1], "O185": [2.11, 2.1, -0.61], "Si16": [0.99, -2.04, 2.07], "O175": [-2.13, -2.37, -0.26], "O186": [-0.35, -2.54, -2.2], "Si128": [-1.91, -2.32, -1.87], "O146": [2.24, -1.75, -2.19], "O167": [-2.54, -0.96, -2.47], "O170": [-1.01, 2.52, -2.57], "O161": [-2.77, 2.46, -0.6], "Si116": [1.06, -2.58, -2.96], "Si23": [-0.5, 2.03, 3.54], "Si14": [0.93, 3.34, 2.24], "Si24": [2.36, -0.74, 3.48], "O159": [0.04, 0.66, -4.29], "Si140": [-1.04, 1.84, -4.05]}}], "run_times": ["r²SCAN relaxation in our DFT code, 10 runs (207 to 208 atoms): 37 to 139 s each on 16 vCPUs (AMD EPYC).", "search of the defect's forms with the learned potential PET-MAD, 3 runs (207 to 208 atoms): 106 to 187 s each on 16 vCPUs (AMD EPYC, Intel Xeon).", "r²SCAN single point with a search for lower states in our DFT code, 6 runs (207 to 208 atoms): 78 to 236 s each on 16 vCPUs (AMD EPYC).", "r²SCAN rough single points on the proposed forms in our DFT code, 3 runs (207 to 208 atoms): 39 to 72 s each on 16 vCPUs (AMD EPYC, AMD EPYC 9755).", "HSE06 relaxation in our DFT code, 3 runs (207 to 208 atoms): 174 to 420 s each on 16 vCPUs (AMD EPYC).", "HSE06 single point with a search for lower states in our DFT code, 2 runs (208 atoms): 29 to 34 s each on one H100.", "HSE06 relaxation in our DFT code (207 atoms): 17 s on one H200.", "HSE06 single point with a search for lower states in our DFT code, 3 runs (207 atoms): 27 to 39 s each on one H200.", "HISS single point with a search for lower states in our DFT code, 4 runs (207 to 208 atoms): 49 to 67 s each on one H200.", "TASK single point with a search for lower states in our DFT code, 4 runs (207 to 208 atoms): 84 to 272 s each on 16 vCPUs (AMD EPYC).", "r²SCAN relaxation in our DFT code, 2 runs (208 atoms): 12 s each on one H100.", "relaxations with a learned potential, and not DFT, 2 runs (208 atoms): 4 to 7 s each on one shared H100.", "r²SCAN single point with a search for lower states in our DFT code (208 atoms): 11 s on one H100.", "HSE06 relaxation in our DFT code (208 atoms): 14 s on one H100.", "HISS single point with a search for lower states in our DFT code (208 atoms): 48 s on one H100."]}